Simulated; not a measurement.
{"formula": "Pb4HgSe5", "space_group": "I4/mmm", "property": "band gap", "method": {"name": "HSE06, without phonons or spin–orbit coupling, but for the values that name the coupling", "program": "dft", "known_error": "In our tests HSE06 closed several narrow gaps, of up to 0.3 eV, and an optical one of 0.75 eV. A zero can also be false where the real crystal has a lower symmetry."}, "notes": ["The calculation keeps the crystal's symmetry, so it could miss a gap that needs orbitals or charges to order, or atoms to pair."], "values": {"band_gap_eV": 0.0, "band_gap_with_spin_orbit_eV": 0.0}, "structure": {"cell": {"a": 4.316, "c": 30.023}, "sites": [["Pb", "4e", 0, 0, 0.1993], ["Pb", "4e", 0, 0, 0.4038], ["Hg", "2a", 0, 0, 0], ["Se", "2b", 0, 0, 0.5], ["Se", "4e", 0, 0, 0.0929], ["Se", "4e", 0, 0, 0.2988]], "relaxed_in": "r²SCAN+rVV10", "starting_structure": "a calculated one from the Alexandria database"}, "ground_state": {"method": "r²SCAN+rVV10", "program": "dft", "energy_above_hull_meV_per_atom": 44, "band_gap_eV": 0.0, "band_gap_with_spin_orbit_eV": 0.0, "magnetic_order": "none"}, "notes_on_the_results": {"notes": ["The bands touch, cross or nearly do, so any gap is under 0.05 eV.", "The band edges aren't followed once the gap has closed, so how far the bands overlap or have crossed is unknown.", "When HSE06 is made self-consistent with spin–orbit coupling, any gap is still under 0.05 eV."]}, "run_times": {"this_property": ["HSE06 single point with band energies (10 atoms, 49 k-points, bands at 4 k-points): 24 s on 16 vCPUs (Intel Xeon).", "HSE06+SOC single point with band energies (10 atoms, 49 k-points, bands at 2 k-points): 3.9 min on 32 vCPUs (Intel Xeon).", "Together these used 2.2 vCPU-hours."]}}